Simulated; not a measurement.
{"formula": "BaCaV2O7", "space_group": "Pnma", "property": "surface energy and band edges", "of": {"face": "(1 0 0)", "termination": "O, with Ba at 0.16 Å beneath it as cut"}, "method": {"name": "r²SCAN on a slab, with HSE06 for the band edges that are marked so", "program": "dft", "known_error": "In our tests on ten faces, ionisation energies were on average 0.4 eV off in HSE06 and 0.8 in r²SCAN, and up to 1.1 and 1.7 too low (MgO), and seven faces' affinities 0.3 and 0.4 eV off on average, and up to 0.9 and 1.2; the surface energy is untested."}, "notes": ["The band edges are the crystal's own, and leave out the face's states in the gap.", "The cut breaks 23.3 Ba–O (2.66 to 3.19 Å) bonds per nm², for the two new faces together.", "The slab is bare and stoichiometric. A learned potential (PET-OMat) chose its cut and starting positions, from which r²SCAN relaxed it, with its middle held. A reconstruction may have been missed.", "The remaining notes are on the crystal's structure and ground state.", "In our tests on thirteen oxides of pentavalent V, the gap in r²SCAN was from 13% narrower than the measured one to 30% wider, and more often wider."], "structure": {"cell": {"a": 15.481, "b": 5.786, "c": 7.418}, "sites": [["Ba", "4c", 0.2131, 0.25, 0.1376], ["Ca", "4c", 0.4463, 0.25, 0.3854], ["V", "4c", 0.1436, 0.25, 0.6615], ["V", "4c", 0.441, 0.25, 0.8051], ["O", "4c", 0.0369, 0.25, 0.559], ["O", "4c", 0.2237, 0.25, 0.5135], ["O", "4c", 0.3522, 0.25, 0.9261], ["O", "8d", 0.0587, 0.5197, 0.1596], ["O", "8d", 0.1545, 0.0164, 0.7969]], "relaxed_in": "r²SCAN", "starting_structure": "a calculated one from the Materials Project", "slab": {"atoms": 88, "thickness_A": 31.0, "surface_cell": {"a": 5.79, "b": 7.42, "gamma": 90.0}}}, "values": {"surface_energy_J_per_m2": 0.64, "ionisation_energy_eV": 6.76, "electron_affinity_eV": 3.13, "ionisation_energy_hse06_eV": 7.51, "electron_affinity_hse06_eV": 2.66, "gap_at_face_eV": 2.98, "filled_surface_states_above_valence_top_eV": 0.64, "tensile_surface_stress_averaged_over_directions_N_per_m": 0.6, "outer_atoms_move_out_from_slab_middle_A": {"O": 0.06}}, "ground_state": {"method": "r²SCAN", "program": "dft", "energy_above_hull_meV_per_atom": 0, "magnetic_order": "none"}, "run_times": {"this_property": ["The learned potential PET-OMat, first guess at the structure, which DFT may not use (44 atoms): 10 s on 4 vCPUs (AMD EPYC).", "The learned potential PET-OMat, screening and relaxations of candidate slabs, 4 runs: from 3.4 min (at most 128 atoms, 1 face) to 18 min (at most 200 atoms, 7 faces) on 16 vCPUs (AMD EPYC), summing to 38 min.", "r²SCAN relaxation in a fixed cell, 8 runs (cell with vacuum): from 31 s (44 atoms, 9 k-points, 6 steps) to 87 s (132 atoms, 3 k-points, 9 steps) on 16 vCPUs (AMD EPYC), summing to 7.2 min.", "r²SCAN single point, 13 runs: from 13 s (44 atoms, 32 k-points) to 1.8 min (132 atoms, 8 k-points, cell with vacuum) on 16 vCPUs, summing to 9.1 min.", "r²SCAN single point, 2 runs (44 atoms): 41 s (24 k-points) and 45 s (6 k-points, cell with vacuum) on 4 vCPUs.", "r²SCAN single point with band energies, 4 runs (cell with vacuum): from 2.1 min (88 atoms, 12 k-points, bands at 22 k-points) to 3.9 min (132 atoms, 8 k-points, bands at 18 k-points) on 16 vCPUs (AMD EPYC), summing to 11 min.", "r²SCAN single point with band energies, 2 runs (44 atoms, bands at 1 k-point): 25 s (8 k-points) and 32 s (18 k-points) on 4 vCPUs (Intel Xeon).", "HSE06 single point with band energies (44 atoms, 8 k-points, bands at 3 k-points): 32 s on 16 vCPUs (AMD EPYC).", "HSE06 single point, 4 runs (cell with vacuum): from 62 s (44 atoms, 6 k-points) to 2.8 min (88 atoms, 3 k-points) on 16 vCPUs (AMD EPYC), summing to 8.3 min.", "Together these used 20 vCPU-hours.", "These runs were for 4 cuts of its faces together."]}}